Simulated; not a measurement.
{"formula": "C10H6Cu2N4", "space_group": "C2/c", "property": "effective masses", "method": {"name": "r²SCAN+rVV10 without spin–orbit coupling or phonons, as the bare bands' conductivity masses, averaged over each edge's carriers at 300 K", "program": "The DFT code and BoltzTraP2 26.3.1"}, "notes": ["A carrier's mass is the harmonic mean over directions.", "The distance to the next band is the least at one k-point, among the states within 0.1 eV of the edge.", "Coordinates of k are in the reciprocal axes of the conventional cell.", "The remaining notes are on the crystal's structure and ground state.", "The gap in r²SCAN+rVV10 is typically 20 to 30% too narrow, by our tests."], "caution": "Some of these results are doubtful; see the notes after them.", "values": {"electron_mass_mₑ": 4.4, "electron_masses_by_direction_mₑ": {"at 14° from c": 2.6, "along b": 5.5, "at 14° from the normal to the bc plane": 9.3}, "electron_density_of_states_mass_mₑ": 4.9, "effective_density_of_conduction_states_at_300_K_per_cm3": 2.7e+20, "conduction_bottom_at": "Γ", "distance_to_the_next_conduction_band_eV": 0.14, "hole_mass_mₑ": 4.0, "hole_masses_by_direction_mₑ": {"along c": 1.5, "along b": 18, "normal to the bc plane": 36}, "hole_density_of_states_mass_mₑ": 11, "effective_density_of_valence_states_at_300_K_per_cm3": 9.3e+20, "valence_top_at": "near k = (0.08, 0.38, −0.46)", "distance_to_the_next_valence_band_eV": 0.0}, "structure": {"cell": {"a": 11.923, "b": 10.352, "c": 8.865, "beta": 115.93}, "sites": [["Cu", "8f", 0.1132, 0.0951, 0.4267], ["C", "8f", 0.0476, 0.5, 0.3333], ["C", "8f", 0.0478, 0.2683, 0.8327], ["C", "8f", 0.0879, 0.3779, 0.4086], ["C", "8f", 0.0956, 0.3824, 0.9158], ["C", "8f", 0.1414, 0.0267, 0.6308], ["N", "8f", 0.0445, 0.2677, 0.3315], ["N", "8f", 0.1453, 0.0231, 0.2515], ["H", "8f", 0.0833, 0.1767, 0.8946], ["H", "8f", 0.157, 0.3705, 0.5384], ["H", "8f", 0.1693, 0.3834, 0.043]], "relaxed_in": "r²SCAN+rVV10", "starting_structure": "a measured one from the Crystallography Open Database"}, "ground_state": {"method": "r²SCAN+rVV10", "program": "dft", "energy_above_hull_meV_per_atom": 284, "magnetic_order": "none"}, "notes_on_the_results": {"notes": ["The gap of these bands, 1.61 eV, is well under HSE06's with spin–orbit coupling, 2.74, so their edges may be other states than the real ones, or have other shapes.", "The remaining notes are on the crystal's structure and ground state.", "Its volume ends 6% smaller than in the measured structure from which it began. The calculation leaves out thermal and zero-point expansion."], "on_the_method": {"known_error": "We have no test on bands as narrow as its electrons' and holes', whose masses depend strongly on the functional, and whose real carriers often hop as small polarons."}}, "run_times": {"this_property": ["r²SCAN+rVV10 single point with band energies, 7 runs (44 atoms, 18 k-points): from 8 s (bands at 1 k-point) to 67 s (bands at 320 k-points) on 16 vCPUs (AMD EPYC), summing to 4.0 min.", "BoltzTraP2, band interpolation and Boltzmann transport (44 atoms, 9 bands, 555 irreducible k-points): 24 s on 4 vCPUs (AMD EPYC).", "Together these used 65 vCPU-minutes."]}}